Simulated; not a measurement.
{"formula": "La3CuGeSe7", "space_group": "P6_3", "property": "shifts of the vibrations at Γ with pressure", "method": {"name": "harmonic modes at Γ, from force constants by displacements in r²SCAN+rVV10, in cells with 2% less and more volume, with the shape and atoms relaxed", "program": "The DFT code, with our own scripts for the modes and their slopes", "known_error": "In our tests on 14 insulators without moments, half of 62 measured slopes, all under 10 cm⁻¹ per GPa, were met within 0.4, and nine in ten within 1.1."}, "notes": ["A Grüneisen parameter is −d ln ν/d ln V, and a slope is that times the frequency over the bulk modulus, both at zero pressure and 0 K.", "Under 50 cm⁻¹ neither a Grüneisen parameter nor a slope counts as a value, since a small error in the forces can change them much.", "In our tests, two codes' Grüneisen parameters differed by up to 0.15 for lines above 170 cm⁻¹, and mostly by up to 0.4 for those from 90 to 150, and none under 90 was compared. For a line near 90 cm⁻¹ that pressure softens fast, they were −5.9 and −4.4.", "Polar modes are taken at their transverse frequencies.", "The remaining notes are on the crystal's structure and ground state.", "r²SCAN+rVV10 puts Cu's and Ag's filled d levels too high, so such a compound's gap is typically 0.6 to 1.1 eV too narrow, and can close."], "values": {"highest_mode_slope_cm-1_per_GPa": 3.6, "highest_mode_gruneisen_parameter": 0.69, "least_gruneisen_parameter_of_modes_from_50_cm-1": 0.49, "modes": [{"frequency_cm-1": 43, "symmetry": "A", "allowed_in": "Raman and infrared", "gruneisen_parameter": null, "slope_cm-1_per_GPa": null, "kinetic_energy_and_motion": "La 64%, Se 34%"}, {"frequency_cm-1": 61, "symmetry": "B", "allowed_in": "neither Raman nor infrared", "gruneisen_parameter": 0.8, "slope_cm-1_per_GPa": 0.8, "kinetic_energy_and_motion": "Cu 95%"}, {"frequency_cm-1": 64, "symmetry": "E2", "allowed_in": "Raman", "gruneisen_parameter": 0.9, "slope_cm-1_per_GPa": 1.0, "kinetic_energy_and_motion": "Se 52%, La 33%"}, {"frequency_cm-1": 65, "symmetry": "A", "allowed_in": "Raman and infrared", "gruneisen_parameter": 1.2, "slope_cm-1_per_GPa": 1.3, "kinetic_energy_and_motion": "Cu 59%, Se 32%"}, {"frequency_cm-1": 66, "symmetry": "E1", "allowed_in": "Raman and infrared", "gruneisen_parameter": 0.5, "slope_cm-1_per_GPa": 0.6, "kinetic_energy_and_motion": "La 65%, Se 32%"}, {"frequency_cm-1": 71, "symmetry": "B", "allowed_in": "neither Raman nor infrared", "gruneisen_parameter": 1.4, "slope_cm-1_per_GPa": 1.7, "kinetic_energy_and_motion": "Se 42%, La 40%, Ge 16%"}, {"frequency_cm-1": 73, "symmetry": "E2", "allowed_in": "Raman", "gruneisen_parameter": 0.7, "slope_cm-1_per_GPa": 0.9, "kinetic_energy_and_motion": "La 60%, Se 30%"}, {"frequency_cm-1": 80, "symmetry": "B", "allowed_in": "neither Raman nor infrared", "gruneisen_parameter": 0.7, "slope_cm-1_per_GPa": 1.0, "kinetic_energy_and_motion": "La 68%, Se 31%"}, {"frequency_cm-1": 81, "symmetry": "E1", "allowed_in": "Raman and infrared", "gruneisen_parameter": 0.9, "slope_cm-1_per_GPa": 1.3, "kinetic_energy_and_motion": "Se 63%, Ge 20%"}, {"frequency_cm-1": 84, "symmetry": "E2", "allowed_in": "Raman", "gruneisen_parameter": 1.0, "slope_cm-1_per_GPa": 1.5, "kinetic_energy_and_motion": "Se 52%, Cu 25%, La 22%"}, {"frequency_cm-1": 89, "symmetry": "E2", "allowed_in": "Raman", "gruneisen_parameter": 0.5, "slope_cm-1_per_GPa": 0.7, "kinetic_energy_and_motion": "La 42%, Se 39%, Ge 18%"}, {"frequency_cm-1": 92, "symmetry": "A", "allowed_in": "Raman and infrared", "gruneisen_parameter": 0.7, "slope_cm-1_per_GPa": 1.0, "kinetic_energy_and_motion": "Se 49%, La 21%, Cu 20%"}, {"frequency_cm-1": 93, "symmetry": "E1", "allowed_in": "Raman and infrared", "gruneisen_parameter": 1.1, "slope_cm-1_per_GPa": 1.7, "kinetic_energy_and_motion": "Se 60%, La 37%"}, {"frequency_cm-1": 96, "symmetry": "E1", "allowed_in": "Raman and infrared", "gruneisen_parameter": 1.2, "slope_cm-1_per_GPa": 2.0, "kinetic_energy_and_motion": "Se 52%, La 26%, Cu 19%"}, {"frequency_cm-1": 99, "symmetry": "E2", "allowed_in": "Raman", "gruneisen_parameter": 1.3, "slope_cm-1_per_GPa": 2.2, "kinetic_energy_and_motion": "Se 64%, La 29%"}, {"frequency_cm-1": 113, "symmetry": "B", "allowed_in": "neither Raman nor infrared", "gruneisen_parameter": 1.7, "slope_cm-1_per_GPa": 3.2, "kinetic_energy_and_motion": "La 58%, Se 40%"}, {"frequency_cm-1": 116, "symmetry": "E1", "allowed_in": "Raman and infrared", "gruneisen_parameter": 1.8, "slope_cm-1_per_GPa": 3.6, "kinetic_energy_and_motion": "Se 66%, La 28%"}, {"frequency_cm-1": 119, "symmetry": "E2", "allowed_in": "Raman", "gruneisen_parameter": 2.5, "slope_cm-1_per_GPa": 5.2, "kinetic_energy_and_motion": "Se 60%, La 39%"}, {"frequency_cm-1": 122, "symmetry": "A", "allowed_in": "Raman and infrared", "gruneisen_parameter": 2.0, "slope_cm-1_per_GPa": 4.2, "kinetic_energy_and_motion": "Se 49%, La 35%"}, {"frequency_cm-1": 122, "symmetry": "B", "allowed_in": "neither Raman nor infrared", "gruneisen_parameter": 1.2, "slope_cm-1_per_GPa": 2.5, "kinetic_energy_and_motion": "La 59%, Se 40%"}, {"frequency_cm-1": 126, "symmetry": "E1", "allowed_in": "Raman and infrared", "gruneisen_parameter": 2.2, "slope_cm-1_per_GPa": 4.8, "kinetic_energy_and_motion": "Se 69%, La 28%"}, {"frequency_cm-1": 126, "symmetry": "B", "allowed_in": "neither Raman nor infrared", "gruneisen_parameter": 0.8, "slope_cm-1_per_GPa": 1.6, "kinetic_energy_and_motion": "Se 65%, La 24%"}, {"frequency_cm-1": 128, "symmetry": "E2", "allowed_in": "Raman", "gruneisen_parameter": 1.6, "slope_cm-1_per_GPa": 3.6, "kinetic_energy_and_motion": "Se 89%"}, {"frequency_cm-1": 133, "symmetry": "A", "allowed_in": "Raman and infrared", "gruneisen_parameter": 1.5, "slope_cm-1_per_GPa": 3.5, "kinetic_energy_and_motion": "Se 83%"}, {"frequency_cm-1": 134, "symmetry": "E1", "allowed_in": "Raman and infrared", "gruneisen_parameter": 1.6, "slope_cm-1_per_GPa": 3.7, "kinetic_energy_and_motion": "Se 62%, La 36%"}, {"frequency_cm-1": 137, "symmetry": "E2", "allowed_in": "Raman", "gruneisen_parameter": 1.5, "slope_cm-1_per_GPa": 3.5, "kinetic_energy_and_motion": "Se 61%, La 36%"}, {"frequency_cm-1": 145, "symmetry": "A", "allowed_in": "Raman and infrared", "gruneisen_parameter": 0.8, "slope_cm-1_per_GPa": 1.9, "kinetic_energy_and_motion": "La 59%, Se 34%"}, {"frequency_cm-1": 146, "symmetry": "B", "allowed_in": "neither Raman nor infrared", "gruneisen_parameter": 1.7, "slope_cm-1_per_GPa": 4.3, "kinetic_energy_and_motion": "Se 83%"}, {"frequency_cm-1": 162, "symmetry": "A", "allowed_in": "Raman and infrared", "gruneisen_parameter": 1.6, "slope_cm-1_per_GPa": 4.6, "kinetic_energy_and_motion": "Se 64%, La 34%"}, {"frequency_cm-1": 162, "symmetry": "B", "allowed_in": "neither Raman nor infrared", "gruneisen_parameter": 1.2, "slope_cm-1_per_GPa": 3.3, "kinetic_energy_and_motion": "Se 84%"}, {"frequency_cm-1": 163, "symmetry": "E2", "allowed_in": "Raman", "gruneisen_parameter": 1.4, "slope_cm-1_per_GPa": 4.0, "kinetic_energy_and_motion": "Se 87%"}, {"frequency_cm-1": 164, "symmetry": "A", "allowed_in": "Raman and infrared", "gruneisen_parameter": 1.4, "slope_cm-1_per_GPa": 3.9, "kinetic_energy_and_motion": "Se 79%, La 17%"}, {"frequency_cm-1": 167, "symmetry": "E1", "allowed_in": "Raman and infrared", "gruneisen_parameter": 1.7, "slope_cm-1_per_GPa": 4.8, "kinetic_energy_and_motion": "Se 71%, La 26%"}, {"frequency_cm-1": 172, "symmetry": "B", "allowed_in": "neither Raman nor infrared", "gruneisen_parameter": 0.81, "slope_cm-1_per_GPa": 2.4, "kinetic_energy_and_motion": "Se 92%"}, {"frequency_cm-1": 178, "symmetry": "B", "allowed_in": "neither Raman nor infrared", "gruneisen_parameter": 1.58, "slope_cm-1_per_GPa": 4.8, "kinetic_energy_and_motion": "Se 81%, La 17%"}, {"frequency_cm-1": 180, "symmetry": "A", "allowed_in": "Raman and infrared", "gruneisen_parameter": 0.69, "slope_cm-1_per_GPa": 2.1, "kinetic_energy_and_motion": "Se 86%"}, {"frequency_cm-1": 183, "symmetry": "E2", "allowed_in": "Raman", "gruneisen_parameter": 1.48, "slope_cm-1_per_GPa": 4.7, "kinetic_energy_and_motion": "Se 81%, La 17%"}, {"frequency_cm-1": 183, "symmetry": "E1", "allowed_in": "Raman and infrared", "gruneisen_parameter": 1.24, "slope_cm-1_per_GPa": 3.9, "kinetic_energy_and_motion": "Se 90%"}, {"frequency_cm-1": 206, "symmetry": "B", "allowed_in": "neither Raman nor infrared", "gruneisen_parameter": 0.56, "slope_cm-1_per_GPa": 2.0, "kinetic_energy_and_motion": "Se 98%"}, {"frequency_cm-1": 207, "symmetry": "A", "allowed_in": "Raman and infrared", "gruneisen_parameter": 0.59, "slope_cm-1_per_GPa": 2.1, "kinetic_energy_and_motion": "Se 99%"}, {"frequency_cm-1": 223, "symmetry": "E2", "allowed_in": "Raman", "gruneisen_parameter": 0.84, "slope_cm-1_per_GPa": 3.2, "kinetic_energy_and_motion": "Cu 55%, Se 43%; stretches Cu–Se"}, {"frequency_cm-1": 223, "symmetry": "E1", "allowed_in": "Raman and infrared", "gruneisen_parameter": 0.86, "slope_cm-1_per_GPa": 3.3, "kinetic_energy_and_motion": "Cu 55%, Se 44%; stretches Cu–Se"}, {"frequency_cm-1": 264, "symmetry": "E1", "allowed_in": "Raman and infrared", "gruneisen_parameter": 0.49, "slope_cm-1_per_GPa": 2.2, "kinetic_energy_and_motion": "Ge 58%, Se 41%; stretches Ge–Se"}, {"frequency_cm-1": 274, "symmetry": "E2", "allowed_in": "Raman", "gruneisen_parameter": 0.5, "slope_cm-1_per_GPa": 2.4, "kinetic_energy_and_motion": "Ge 57%, Se 41%; stretches Ge–Se"}, {"frequency_cm-1": 297, "symmetry": "A", "allowed_in": "Raman and infrared", "gruneisen_parameter": 0.72, "slope_cm-1_per_GPa": 3.7, "kinetic_energy_and_motion": "Ge 58%, Se 42%; stretches Ge–Se"}, {"frequency_cm-1": 300, "symmetry": "B", "allowed_in": "neither Raman nor infrared", "gruneisen_parameter": 0.69, "slope_cm-1_per_GPa": 3.6, "kinetic_energy_and_motion": "Ge 60%, Se 39%; stretches Ge–Se"}], "bulk_modulus_GPa": 58, "percent_change_of_axes_for_1_percent_of_volume": {"a": 0.32, "c": 0.36}}, "structure": {"cell": {"a": 10.718, "c": 6.154}, "sites": [["La", "6c", 0.1306, 0.3562, 0], ["Cu", "2a", 0, 0, 0.0274], ["Ge", "2b", "1/3", "2/3", 0.4147], ["Se", "2b", "1/3", "2/3", 0.7924], ["Se", "6c", 0.0926, 0.2524, 0.5165], ["Se", "6c", 0.1006, 0.5797, 0.2644]], "relaxed_in": "r²SCAN+rVV10", "starting_structure": "a measured one from the Crystallography Open Database"}, "ground_state": {"method": "r²SCAN+rVV10", "program": "dft", "energy_above_hull_meV_per_atom": 0, "magnetic_order": "none"}, "notes_on_the_results": {"notes": ["A separate calculation of its harmonic spectrum, by frozen waves, found no imaginary mode at its own wavevectors."]}, "run_times": {"this_property": ["r²SCAN+rVV10 relaxation in a fixed cell, 7 runs (24 atoms, 96 k-points): from 32 s (1 step) to 81 s (4 steps) on 16 vCPUs (AMD EPYC), summing to 6.5 min.", "r²SCAN+rVV10 finite-difference Γ-point phonons with their ground state, 3 runs (24 atoms, 45 k-points): 4.9 to 14 min each on 16 vCPUs, summing to 29 min.", "Together these used 9.4 vCPU-hours."]}}